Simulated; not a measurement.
{"formula": "BaNb3O7N", "space_group": "Cm", "property": "refractive index and optical absorption", "method": {"name": "r²SCAN by independent particles, moved to HSE06's gap, without excitons, local fields, phonons or spin–orbit coupling", "program": "dft", "known_error": "In our tests on 54 crystals with direct gaps over 1.2 eV, it missed the refractive index measured below the gap by 3% on average, while Abbe numbers were about a quarter too high, and absorption near the edge was often only half the measured."}, "notes": ["The onsets share the error of HSE06's gap. In our tests on 25 oxides of early transition metals to which it gave 2 to 4 eV, HSE06 missed the measured gap, mostly an edge of absorption, by 0.4 eV on average, and was usually too wide.", "Coordinates of k are in the reciprocal axes of the conventional cell.", "The remaining notes are on the crystal's structure and ground state.", "The gap in r²SCAN is typically 20 to 30% too narrow, by our tests."], "caution": "The crystal's structure or ground state is in some doubt; see the notes after the results.", "structure": {"cell": {"a": 20.885, "b": 3.845, "c": 8.994, "beta": 90.23}, "sites": [["Ba", "2a", 0, 0, 0], ["Ba", "2a", 0.0281, 0, 0.4824], ["Nb", "2a", 0.2454, 0, 0.0099], ["Nb", "2a", 0.3757, 0, 0.6977], ["Nb", "2a", 0.3804, 0, 0.3045], ["Nb", "2a", 0.6402, 0, 0.1826], ["Nb", "2a", 0.645, 0, 0.794], ["Nb", "2a", 0.7719, 0, 0.4889], ["O", "2a", 0.1654, 0, 0.8213], ["O", "2a", 0.3001, 0, 0.4921], ["O", "2a", 0.3066, 0, 0.1546], ["O", "2a", 0.3107, 0, 0.8347], ["O", "2a", 0.4296, 0, 0.4851], ["O", "2a", 0.4424, 0, 0.1679], ["O", "2a", 0.4472, 0, 0.8115], ["O", "2a", 0.5811, 0, 0.6609], ["O", "2a", 0.5932, 0, 0.9736], ["O", "2a", 0.7142, 0, 0.3418], ["O", "2a", 0.7197, 0, 0.6485], ["O", "2a", 0.7297, 0, 0.9679], ["O", "2a", 0.8572, 0, 0.3325], ["O", "2a", 0.8614, 0, 0.6444], ["N", "2a", 0.1689, 0, 0.1364], ["N", "2a", 0.5711, 0, 0.2958]], "relaxed_in": "r²SCAN", "starting_structure": "a calculated one from the Alexandria database"}, "values": {"refractive_index_at_long_wavelengths": 2.19, "electronic_permittivity": 4.79, "refractive_index_at_589_nm": 2.29, "refractive_index_at_589_nm_by_polarisation": {"at 37° from c": 2.19, "along b": 2.27, "at 37° from a": 2.39}, "birefringence_at_long_wavelengths": 0.153, "birefringence_at_589_nm": 0.199, "abbe_number": null, "onset_of_direct_absorption_at_1_per_μm_eV": 2.85, "onset_above_band_gap_eV": 0.15, "onset_of_direct_absorption_at_10_per_μm_eV": 3.92, "direct_absorption_at_589_nm_per_μm": 0, "efficiency_of_an_ideal_solar_cell_0.5_μm_thick_by_direct_absorption_percent": 6.5}, "ground_state": {"method": "r²SCAN", "program": "dft", "energy_above_hull_meV_per_atom": 101, "magnetic_order": "none"}, "notes_on_the_results": {"notes": ["Every transition is moved up by 0.77 eV, which makes the least direct gap 2.71 eV, as in HSE06. That is also its band gap.", "The transition across r²SCAN's least direct gap, at the zone-boundary point k = (1, 0, 0), is weak: its Kane energy 2|p|²/m is 0.02 eV, as a mean over polarisations. The first transition at that point whose mean Kane energy is 1 eV or more lies 2.38 eV higher.", "Some polarisation reaches 1 per μm at 2.79 eV, and at 3.47 eV all of them do, a spread of 0.69 eV. The first polarisation lies at 22° from a and the last at 35° from c, 77° apart.", "Up to 10 eV, the mean ε₂, smoothed by 0.1 eV, has peaks of 1.6 at 4.2 eV and 7.2 at 6.6 eV.", "The mean index rises by 0.0946 from 656 to 486 nm, for an Abbe number of 13.6, which doesn't count, since the crystal absorbs at or near those wavelengths.", "Sunlight (AM1.5G) offers 3.9 mA/cm² above the band gap of 2.71 eV, of which a film 500 nm thick on a mirror, with no reflection at its front, absorbs 2.9. With only the radiative loss of a perfect absorber with that gap, a film's efficiency would be 6.5%.", "The remaining notes are on the crystal's structure and ground state.", "Another structure of this formula, one from the Materials Project in space group Cm too but with its atoms arranged differently, lies 16 meV per atom below the crystal."]}, "run_times": {"this_property": ["HSE06 single point with band energies (24 atoms, 36 k-points, bands at 3 k-points): 45 s on 16 vCPUs (Intel Xeon).", "r²SCAN single point with independent-particle optics (24 atoms, 60 k-points, 30-point k-mesh for the optics, 212 bands, k·p interpolation between the k-points): 2.5 min on 4 vCPUs (Intel Xeon).", "r²SCAN single point with independent-particle optics (24 atoms, 60 k-points, 1 k-point for the optics, 75 empty bands): 28 s on 16 vCPUs (Intel Xeon).", "Together these used 29 vCPU-minutes."]}}